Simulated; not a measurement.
{"formula": "Mg2AuGe", "space_group": "P4/mmm", "property": "plasma frequency and Fermi velocity", "method": {"name": "r²SCAN", "program": "The DFT code and BoltzTraP2 26.3.1", "known_error": "In our tests on 28 metals, its plasma frequencies missed the measured ones by 13% in the median and were mostly too high, most of all in the magnets Fe and FeSn, at 1.7 and 2.6 times the measured."}, "notes": ["BoltzTraP2 interpolated the bands from 270 irreducible k-points. The sums over the Fermi surface are at 300 K, without spin–orbit coupling. The plasma frequency is Drude's, unscreened. All electrons are taken to have one mean free path λ, which isn't calculated. Correlations that make electrons heavier are left out."], "caution": "The crystal's structure or ground state is in some doubt; see the notes after the results.", "values": {"plasma_frequency_eV": 8.55, "rms_fermi_velocity_1e5_m_per_s": 12.8, "resistivity_times_mean_free_path_1e-16_ohm_m2": 8.86, "lowest_plasma_frequency_eV": 8.53, "highest_plasma_frequency_eV": 8.61, "resistivity_times_mean_free_path_along_best_axis_1e-16_ohm_m2": 8.15, "resistivity_times_mean_free_path_along_worst_axis_1e-16_ohm_m2": 9.27}, "structure": {"cell": {"a": 4.321, "c": 3.837}, "sites": [["Mg", "2e", 0, 0.5, 0.5], ["Au", "1a", 0, 0, 0], ["Ge", "1c", 0.5, 0.5, 0]], "relaxed_in": "r²SCAN", "starting_structure": "a calculated one from the Alexandria database"}, "ground_state": {"method": "r²SCAN", "program": "dft", "energy_above_hull_meV_per_atom": 125, "magnetic_order": "none"}, "notes_on_the_results": {"notes": ["The plasma frequency is 8.53 eV in the ab plane and 8.61 along c, with a root mean square of 8.55. On their own k-mesh, these sums have 0.31 states per eV and atom at the Fermi level.", "The resistivity times λ is 9.27 × 10⁻¹⁶ Ω m² in the ab plane and 8.15 along c, with a harmonic mean of 8.86.", "The remaining notes are on the crystal's structure and ground state.", "Started from a learned potential's guess instead, DFT relaxes the crystal into another form, with space group P4/mmm and 18.03 Å³ per atom, which is 8 meV per atom lower, and which the energy above the hull doesn't count."]}, "run_times": {"this_property": ["r²SCAN single point with band energies, 3 runs (4 atoms, 588 k-points): from 6 s (bands at 105 k-points) to 10 s (bands at 320 k-points) on 4 vCPUs (Intel Xeon), summing to 25 s.", "BoltzTraP2, band interpolation and Boltzmann transport, 2 runs (4 atoms, 4 bands): 6 s (105 irreducible k-points) and 6 s (270 irreducible k-points) on 4 vCPUs (AMD EPYC).", "Together these used 2.5 vCPU-minutes."]}}